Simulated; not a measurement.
{"formula": "Tl3Re2NBr10", "space_group": "I4/mmm", "property": "electric field gradients and quadrupole couplings", "method": {"name": "r²SCAN+rVV10", "program": "dft", "known_error": "In our tests on 74 crystals, none a known magnet or with a U, 83 quadrupole couplings lay typically 10% from the measured ones, but small ones can be far off, and in four salts with nearly degenerate d orbitals Fe's Mössbauer splittings were mostly 1.6 to 3 times too large."}, "notes": ["The gradients are for atoms at rest. Vzz is the tensor's principal value of largest size. A coupling is the size of eQVzz/h, for the isotope's tabulated quadrupole moment Q (Stone, IAEA, INDC(NDS)-0833, 2021). A site's number counts its element's sites in the structure's order. The gradients are calculated with harder PAW data than usual, which can change the gradients at elements other than Re by about a tenth.", "Spin–orbit coupling is left out, which can move the gradients at and beside Tl and Re. In our tests it moved some heavy elements' by next to nothing, and Bi's in Bi₂Se₃ by over half.", "The gradients are those of the magnetic state, whose order, uneven filling of the orbitals or slight distortion can give a site a gradient or an asymmetry that the structure's symmetry forbids. Where it makes a site's atoms differ, the largest is given. An NQR line leaves out the hyperfine field of that order, which would split it.", "The remaining notes are on the crystal's structure and ground state.", "Without a U, the gap in r²SCAN+rVV10 of a compound with moments on an open d shell can be several times too narrow.", "With spin–orbit coupling a gap in r²SCAN+rVV10 is usually too narrow, so it needn't be nearer the real one than the gap without.", "The magnetic orders were compared without spin–orbit coupling, which is strong on Re, and can change which is lowest.", "r²SCAN+rVV10 can choose the wrong magnetic order, or give one to a crystal that really has none."], "caution": "The crystal's structure or ground state is in some doubt; see the notes after the results.", "values": {"sites": {"Tl1": {"Vzz_1e21_V_per_m2": 2.15, "asymmetry": 0.13}, "Tl2": {"Vzz_1e21_V_per_m2": -0.158, "asymmetry": 0.59}, "Re": {"Vzz_1e21_V_per_m2": -22.2, "asymmetry": 0.01, "Vzz_axis": "along c (towards a neighbouring N)", "isotope": "187Re", "quadrupole_coupling_size_MHz": 1041, "highest_NQR_line_MHz": 312}, "N": {"Vzz_1e21_V_per_m2": -5.42, "asymmetry": 0.0, "isotope": "14N", "quadrupole_coupling_size_MHz": 2.68, "highest_NQR_line_MHz": 2.01}, "Br1": {"Vzz_1e21_V_per_m2": 20.8, "asymmetry": 0.01, "isotope": "79Br", "quadrupole_coupling_size_MHz": 155, "highest_NQR_line_MHz": 77.5}, "Br2": {"Vzz_1e21_V_per_m2": 34.2, "asymmetry": 0.11, "isotope": "79Br", "quadrupole_coupling_size_MHz": 255, "highest_NQR_line_MHz": 128}}}, "structure": {"cell": {"a": 7.311, "c": 17.854}, "sites": [["Tl", "2a", 0, 0, 0], ["Tl", "4d", 0, 0.5, 0.25], ["Re", "4e", 0, 0, 0.3994], ["N", "2b", 0, 0, 0.5], ["Br", "4e", 0, 0, 0.2523], ["Br", "16m", 0.2413, 0.2413, 0.3892]], "relaxed_in": "r²SCAN+rVV10", "starting_structure": "a calculated one, made by putting other elements into a structure from the Materials Project or the Crystallography Open Database and relaxing it with the learned potential PET-OMat"}, "ground_state": {"method": "r²SCAN+rVV10", "program": "dft", "energy_above_hull_meV_per_atom": 10, "magnetic_order": "antiferromagnetic"}, "notes_on_the_results": {"notes": ["By Löwdin's projections, Re's d orbitals hold 5.33 electrons, and dxy + dx²−y² − (dxz + dyz)/2 − dz² is +0.16, with z along the axis of Vzz. These counts move charge from anions to cations, so they compare only between sites with like neighbours, and to about 0.03 electron. A positive imbalance makes Vzz more positive, but uneven p orbitals, which aren't counted, often outweigh it.", "The remaining notes are on the crystal's structure and ground state.", "The ground state's band edges weren't searched for again with spin–orbit coupling, so its gap with that may be too wide."]}, "run_times": {"this_property": ["r²SCAN+rVV10 single point with electric field gradients (32 atoms, 64 k-points, spin-polarised, 800 eV cutoff): 8.0 min on 16 vCPUs (Intel Xeon).", "r²SCAN+rVV10 single point (32 atoms, 64 k-points, spin-polarised): 2.4 min on 16 vCPUs (Intel Xeon).", "Together these used 2.8 vCPU-hours."]}}